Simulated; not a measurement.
{"formula": "Mg2Ge", "space_group": "Fm-3m", "property": "sound speeds, the Debye temperature, and rough estimates of the thermal conductivity", "method": {"name": "Christoffel's equation for sound, starting from the crystal as relaxed in RPBE", "program": "dft", "run_in": "RPBE", "by_quantity": ["Debye temperature, longitudinal speed of sound, transverse speed of sound: RPBE, from the elastic constants"], "in_general": "The elastic constants, from strained cells in the ground state's own method, give the speeds and the Debye temperature. Cahill's model gives the conductivity of a glass, and Slack's formula a rough one for the crystal, with no scattering calculated and the anharmonicity guessed from Poisson's ratio. In our test on 51 measured crystals, with r²SCAN's elastic constants, Slack's was typically off by a factor of 2.6, either way. The ground state's own program gives the stresses. Our own scripts fit the elastic constants to them, and apply the published formulas."}, "values": {"longitudinal_sound_speed_of_a_polycrystal_in_km/s": 5.85, "shear_sound_speed_of_a_polycrystal_in_km/s": 3.71, "Debye_mean_of_the_sound_speeds_in_km/s": 4.08, "highest_sound_speed_in_any_direction_in_km/s": 5.91, "lowest_sound_speed_in_any_direction_in_km/s": 3.66, "acoustic_impedance_of_a_polycrystal_in_MRayl": 17.3, "Debye_temperature_from_the_elastic_constants_in_K": 429, "least_lattice_thermal_conductivity_at_300_K_by_Cahill's_model_in_W/(m_K)": 0.82, "lattice_thermal_conductivity_at_300_K_by_Slack's_formula_in_W/(m_K)": 36.0}, "structure": {"cell": {"a": 6.483}, "sites": [["Mg", "8c", 0.25, 0.25, 0.25], ["Ge", "4a", 0, 0, 0]], "relaxed_in": "RPBE", "starting_structure": "a measured one from the Crystallography Open Database"}, "notes_on_the_results": {"notes": ["Sound, from the elastic constants by the DFT code's RPBE: in a polycrystal 5.85 km/s lengthwise and 3.71 in shear, from a bulk modulus of 47.0 GPa, a shear modulus of 40.6 GPa and a density of 2.96 g/cm³. Its acoustic impedance is 17.3 MRayl.", "The three waves' speeds in km/s are 5.91, 3.66 and 3.66 along a. Over all directions they range from 3.66 to 5.91.", "Debye temperature: 429 K, from a mean speed of 4.08 km/s, which is over the single crystal's directions and weights the slowest waves most.", "Cahill's model gives 0.82 W/(m K) at 300 K for the conductivity that its lattice would have as a glass, which is roughly the least that it could have.", "Slack's formula gives 36 W/(m K) at 300 K, for 3 atoms in the primitive cell and a Grüneisen parameter of 1.16, which is only guessed from Poisson's ratio, 0.16. No scattering of phonons was calculated."]}, "run_times": {"this_calculation": ["RPBE relaxation in a fixed cell for the elastic constants, 2 runs (3 atoms, 16×16×16 k-mesh, 3 steps): 25 to 37 s each on 16 vCPUs (Intel Xeon)."]}}